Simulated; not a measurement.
{"formula": "Mg3Al2Si3O12", "space_group": "Ia-3d", "property": "the gap in a hybrid made for molecules, with unscreened exchange at long range", "method": {"name": "a long-range corrected hybrid, starting from the crystal as relaxed in r²SCAN", "program": "dft", "settings": {"hybrid": "CAM-B3LYP"}, "run_in": "CAM-B3LYP", "as_run": ["The DFT code calculated the crystal as relaxed in r²SCAN, with no atom moved, in CAM-B3LYP, which has 19% exact exchange at short range and 65% at long range, with parameters fitted to molecules."], "in_general": "CAM-B3LYP (Yanai et al., 2004) and LC-ωPBE (Vydrov and Scuseria, 2006) lack a crystal's screening. Spin–orbit coupling and zero-point motion are left out. Allowing for those, in our tests CAM-B3LYP's gaps were 1 to 3 eV too wide in semiconductors and main-group oxides, and LC-ωPBE's 4 to 5, reaching 5 and 7 with partly filled d shells. CAM-B3LYP was within about 1 eV in alkali halides and alkaline-earth fluorides. The DFT code gives the levels and the moments. Our own scripts find the band edges, taking levels between the k-mesh's points from a like hybrid of shorter range."}, "notes": ["The DFT code calculated the crystal as relaxed in r²SCAN, with no atom moved, in CAM-B3LYP, which has 19% exact exchange at short range and 65% at long range, with parameters fitted to molecules."], "structure": {"cell": {"a": 11.449}, "sites": [["Mg", "24c", 0.125, 0, 0.25], ["Al", "16a", 0, 0, 0], ["Si", "24d", 0.375, 0, 0.25], ["O", "96h", 0.033, 0.5506, 0.3467]], "relaxed_in": "r²SCAN", "starting_structure": "a measured one from the Crystallography Open Database"}, "values": {"band_gap_by_CAM-B3LYP_in_eV": 10.46}, "notes_on_the_results": {"notes": ["Band gap (CAM-B3LYP): 10.46 eV, indirect, from H to Γ. The least direct gap is 10.51 eV, at Γ. r²SCAN's own gap is 6.04 eV, and its least direct gap is 6.09 eV."]}, "run_times": {"this_calculation": ["CAM-B3LYP single point (80 atoms, 2×2×2 k-mesh): 2.8 min on 16 vCPUs (Intel Xeon).", "The DFT code, double-range-separated hybrid single point with band energies (80 atoms, 2×2×2 k-mesh, bands at 1 k-point): 2.0 min on 32 vCPUs (Intel Xeon).", "Together these used 1.8 vCPU-hours."]}}